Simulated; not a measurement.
{"formula": "C4H4AgF4N2NbO", "space_group": "Cmce", "property": "magnetic ground state among collinear orders", "method": {"name": "r²SCAN+rVV10", "program": "dft", "known_error": "On insulators without a U in our tests, it told rightly whether a magnet has a net moment or is an antiferromagnet in 124 of 135, missed measured ordered moments by 0.4 μB on average, and gave an order to 9 of 22 that really have none. Its competing phases and elements may have used any of our builds. Put on one zero, their energies agreed within 0.13 meV per atom in nine of ten, but about one magnetic run in fifty ended in another state."}, "notes": ["r²SCAN+rVV10 puts Cu's and Ag's filled d levels too high, so such a compound's gap is typically 0.6 to 1.1 eV too narrow, and can close."], "values": {"magnetic_order": "none", "kind_of_order_is_decided_in_this_method": true, "net_moment_μB_per_formula_unit": 0.0}, "structure": {"cell": {"a": 14.135, "b": 7.685, "c": 14.794}, "sites": [["Ag", "8f", 0, 0.2295, 0.0267], ["Nb", "8f", 0, 0.038, 0.7434], ["C", "16g", 0.1899, 0.2252, 0.4315], ["C", "16g", 0.2132, 0.2149, 0.0816], ["O", "8f", 0, 0.2326, 0.2191], ["N", "16g", 0.153, 0.2399, 0.013], ["H", "16g", 0.1414, 0.2043, 0.3761], ["H", "16g", 0.184, 0.1856, 0.1476], ["F", "8f", 0, 0.0449, 0.3801], ["F", "8f", 0, 0.0654, 0.8734], ["F", "16g", 0.135, 0.0086, 0.7444]], "relaxed_in": "r²SCAN+rVV10", "starting_structure": "a measured one from the Crystallography Open Database"}, "ground_state": {"method": "r²SCAN+rVV10", "program": "dft", "energy_above_hull_meV_per_atom": 202}, "notes_on_the_results": {"notes": ["No moments survive from a start with parallel spins."]}}